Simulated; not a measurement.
{"step": "HCHO* → CH2* + O*", "covered_by": "CH2CHCH2*, 3 in the cell, or 2.9 a nm²", "face": "Ru(0001)", "about": "Part of a network of reactions for the thermal atomic layer deposition of Ru on itself. The slab was cut from the crystal at rev-vdW-DF2's lattice (a = 2.711, c = 4.276 Å), and is 6.4 Å thick, with its lowest 50% of atoms held. In rev-vdW-DF2's tests of this slab with Cl, CO and an adatom, a finer k-mesh than the energies' moved an energy of adsorption by up to 0.01 eV (0.5%), a wider cell (where the site was the same) by 0.01 eV (0.6%), and more held layers by 0.07 eV (3.3%), where the percentages are of those energies' mean size.", "method": "Plane-wave PAW DFT in our DFT code. rev-vdW-DF2 made the structures and vibrations, from starts that learned potentials proposed, and r²SCAN+rVV10, optB88-vdW and RPBE are single points on those structures. optB88-vdW is close kin to rev-vdW-DF2, so their agreement shows little. RPBE has no dispersion, so it binds large fragments too weakly, to the slab and to each other. A star marks what is adsorbed. Energies are electronic, with no zero-point energy unless they say so. PET-MAD ran with D3 dispersion. The slab is Ru64, with its lowest 32 atoms held, in a cell of 1.02 nm² by 22.5 Å, with a dipole correction. Its k-mesh is 2×2 shifted for structures and 3×3 shifted for energies, which are extrapolated from a Gaussian smearing of 0.2 eV. Each energy had a search for lower electronic states. rev-vdW-DF2's also tested for a magnet, and the other methods have spin only where it found one. In a bond or a structure the slab's atoms are marked (s) and the layer's (l), and z is from the slab's highest atom under the layer alone. Atoms count as bonded within 1.22 times the sum of their covalent radii plus 0.1 Å, and hollows of different stacking aren't told apart. Wavenumbers are with the slab held still, so by the reduced mass the stretch of a bond to one of its atoms is too low, by up to about half where that atom is much the lighter. The layer is held still too, so the stretch of a heavy atom's bond to one of its light atoms can be several times too low. The layer's copies are spectators, and whatever the equation names is added to them. Every structure has that same count, which stay whole on the slab but are arranged anew, and its energy is taken against the layer alone, as its own search arranged it, which needn't be the lowest way. What is added can squeeze the spectators into the rest of a small cell, which can cost more than on a wide face at this coverage. Only a metal atom that is added, bare or in a complex, may bond to spectators, and not if one of its ligands is their like. Any other bond to one counts as another species, and so as another step. Whether such a layer would form, or last at a process's temperature, isn't tested here. Each reactant and product is at its lowest found, in a cell of its own with the whole layer.", "the_layer_alone_in_rev-vdW-DF2": {"copies_by_their_bonds": {"C to 1 Ru (×3)": 2, "C to 1 Ru; C to 2 Ru (×2)": 1}}, "search": "The learned potential PET-MAD began 18 scans and 40 guesses with the bonds half made, tried tops in 112 further arrangements of the spectators, and refined the lowest. DFT tried 3 of its lowest paths, and a lower one may exist. Moves between sites, of the spectators too, are taken to be faster than the step.", "known_errors": ["Against 15 barriers of small molecules on Ru, Rh, Ir and NiAl, derived from measurements (three are those of functionals that match molecular beams, one of them RPBE), the mean absolute error was 0.41 eV (46% of the mean size) in rev-vdW-DF2, 0.50 (55%) in r²SCAN+rVV10, 0.35 (39%) in optB88-vdW and 0.16 (18%) in RPBE. On average rev-vdW-DF2 put the 7 from the gas 0.56 eV (77%) too low, the 5 splittings on the surface 0.29 eV (31%) too low and the 3 recombinations 0.28 eV (22%) too high. In rev-vdW-DF2, 29 differences between them of over 0.2 eV (0.87 on average) were 58% off, and 86% had the right sign. So rev-vdW-DF2 missed our pass mark (0.2 eV and 25%, with differences under 50% off and 85% right in sign). RPBE met it. Trends between faces are barely tested. No measured case had a halogen, a precursor or a large ligand, or was on Mo or a silicide.", "That check is of clean faces. Among spectators only two values were checked, water's binding among O on Ru and CO's barrier to burning among O on Rh (with 0.44 of a layer, against the measured 0.5), and the mean absolute error was 0.18 eV (20% of the mean size) in rev-vdW-DF2, 0.33 (37%) in r²SCAN+rVV10, 0.18 (21%) in optB88-vdW and 0.27 (30%) in RPBE. These are too few for a pass.", "A lower arrangement may exist. A fragment that is no step's reactant has seldom had such a start.", "Of 161 random states and tops on covered faces, a search twice as long from another seed found one lower by over 0.1 eV for 29 (18%), by 1.12 eV at most, and only a higher one for 25. It found one for 1 of the 2 that had none.", "In 14 random cases with no spin in the narrower cells, VASP's r²SCAN+rVV10 gave the saddles' heights over their two ends within 0.008 eV of this program's on average (1.0% of their mean size), and 0.04 eV at worst."], "outcome": "The top is a saddle that was converged on DFT's forces, with a negative curvature along its mode. DFT relaxations from its two sides gave the structures before and after it. Those could stop at 0.05 eV/Å, so either may be a shelf and no true minimum.", "top_above_the_reactants_eV": {"covered": {"rev-vdW-DF2": 0.93, "r²SCAN+rVV10": 1.05, "optB88-vdW": 0.72, "RPBE": 0.75, "range": "0.33 eV, 38% of their mean size (0.33 eV without RPBE)"}, "clean": {"rev-vdW-DF2": 0.83, "r²SCAN+rVV10": 0.89, "optB88-vdW": 0.82, "RPBE": 0.85}}, "top_above_the_free_molecule_eV": {"covered": {"rev-vdW-DF2": -0.56, "r²SCAN+rVV10": -0.7, "optB88-vdW": -0.67, "RPBE": 0.33, "range": "1.03 eV, 182% of their mean size (0.14 eV without RPBE)", "signs": "differ, but only by RPBE's"}, "clean": {"rev-vdW-DF2": -0.56, "r²SCAN+rVV10": -0.72, "optB88-vdW": -0.54, "RPBE": 0.26}}, "top_above_the_products_eV": {"covered": {"rev-vdW-DF2": 1.93, "r²SCAN+rVV10": 2.13, "optB88-vdW": 1.76, "RPBE": 1.74, "range": "0.39 eV, 21% of their mean size (0.37 eV without RPBE)"}, "clean": {"rev-vdW-DF2": 2.01, "r²SCAN+rVV10": 2.24, "optB88-vdW": 1.9, "RPBE": 1.87}}, "reaction_energy_eV": {"covered": {"rev-vdW-DF2": -1.01, "r²SCAN+rVV10": -1.08, "optB88-vdW": -1.03, "RPBE": -0.99, "range": "0.09 eV, 9% of their mean size (0.07 eV without RPBE)", "signs": "agree"}, "clean": {"rev-vdW-DF2": -1.17, "r²SCAN+rVV10": -1.35, "optB88-vdW": -1.08, "RPBE": -1.02}}, "rise_of_the_top_from_the_clean_face_eV": {"rev-vdW-DF2": 0.0, "r²SCAN+rVV10": 0.02, "optB88-vdW": -0.12, "RPBE": 0.07, "range": "0.19 eV, of values near zero (0.14 eV without RPBE)", "signs": "differ, but only by RPBE's"}, "rates": {"about": "By transition-state theory, at kT/h over the highest in free energy of the top and the two sides, with no tunnelling, diffusion or count of equivalent paths. Where two fragments meet, a constant is per site, and is to be multiplied by both coverages. The adsorbate's atoms vibrate harmonically on a rigid slab, with imaginary modes and those under 50 cm⁻¹ raised to that, which understates the entropy of what is loosely bound. They leave out the layer's own vibrations and the entropy of its arrangements.", "°C": [200, 300, 400], "forward": {"rev-vdW-DF2_zero_point_change_to_the_top_eV": -0.03, "rev-vdW-DF2_prefactor_over_the_top_at_300_°C_per_s": "1.3e+13", "log10_rate_constant_per_s": {"rev-vdW-DF2": [3.5, 5.2, 6.4], "r²SCAN+rVV10": [2.2, 4.1, 5.5], "optB88-vdW": [5.6, 7.0, 8.0], "RPBE": [5.4, 6.8, 7.8], "range": [3.4, 2.9, 2.5], "range_without_RPBE": [3.4, 2.9, 2.5]}}, "backward": {"rev-vdW-DF2_zero_point_change_to_the_top_eV": 0.03, "rev-vdW-DF2_prefactor_over_the_top_at_300_°C_per_s": "1.9e+13", "log10_rate_constant_per_s": {"rev-vdW-DF2": [-7.7, -4.0, -1.4], "r²SCAN+rVV10": [-9.8, -5.7, -2.8], "optB88-vdW": [-5.8, -2.4, -0.1], "RPBE": [-5.6, -2.3, 0.1], "range": [4.2, 3.4, 2.9], "range_without_RPBE": [4.0, 3.3, 2.7]}}, "from_the_gas": {"about": "Of an ideal gas that is trapped at every collision, and then either leaves or takes this step, on 15 sites a nm². It assumes a free way to where the path begins, which may be a ready hole in the layer, so the real chance may be orders of magnitude lower.", "collisions_per_site_and_s_at_10_Pa": [15000.0, 13000.0, 12000.0], "log10_chance_per_collision_if_the_way_in_is_free": {"rev-vdW-DF2": [0.0, -0.1, -0.2], "r²SCAN+rVV10": [0.0, 0.0, 0.0], "optB88-vdW": [0.0, 0.0, 0.0], "RPBE": [-7.6, -6.9, -6.4], "range": [7.6, 6.9, 6.4], "range_without_RPBE": [0.0, 0.1, 0.2]}}}, "in_rev-vdW-DF2": {"apart": {"HCHO*": "C to 2 Ru; H to 1 Ru; O to 1 Ru", "CH2*": "C to 3 Ru; H to 1 Ru", "O*": "O to 3 Ru"}, "along_the_path": {"before": {"eV_against_the_top_on_the_structures_mesh": -0.83, "parting_C1–O4_Å": 1.42, "bonded": "C to 1 Ru; O to 2 Ru"}, "top": {"eV_against_the_top_on_the_structures_mesh": 0.0, "parting_C1–O4_Å": 2.02, "bonded": "C to 1 Ru; O to 2 Ru"}, "after": {"eV_against_the_top_on_the_structures_mesh": -1.43, "parting_C1–O4_Å": 2.81, "bonded": "C to 3 Ru; H to 1 Ru; O to 3 Ru"}}, "at_the_top": {"bonds_to_the_slab_Å": {"C1–Ru(s)": [1.98], "O4–Ru(s)": [2.06, 2.06]}, "own_bonds_Å": {"C1–H2": 1.1, "C1–H3": 1.1}, "bader_charge_e": -0.93, "bader_charges_e": {"C1": -0.15, "H2": 0.03, "H3": 0.03, "O4": -0.84}, "work_function_eV": {"the_layer_alone": 3.92, "with_it": 4.08}, "wavenumbers_cm-1": "442i 143 182 261 477 543 617 627 918 1322 2942 3015", "to_the_nearest_spectators_Å": ["H2–H(l) 2.36", "O4–H(l) 2.65", "C1–H(l) 2.76"], "structure_Å": "C1 0.00 0.00 1.89; H2 0.36 0.85 2.49; H3 -0.48 -0.76 2.53; O4 -1.76 0.91 1.50; Ru(s) 0.59 -0.43 0.05; Ru(s) -2.10 -0.41 -0.04; Ru(s) -0.83 1.86 -0.06; H(l) 1.83 2.68 2.20; H(l) -4.25 1.32 2.30; H(l) 2.02 -1.75 2.56"}}, "doubts": ["The barrier to getting through the layer from the gas has no estimate here, and may be what limits this step."], "run_times": ["a search for a fragment's layers with the learned potential PET-MAD (136 atoms): 3,846 s on 16 vCPUs (AMD EPYC).", "anneals by molecular dynamics, and relaxations with a learned potential, and not DFT (88 atoms): 125 s on one shared H100.", "relaxations with a learned potential, and not DFT (88 atoms): 2 s on one shared H100.", "rev-vdW-DF2 relaxation of a slab in our DFT code, 4 runs (88 atoms): 64 to 194 s each on 16 vCPUs (AMD EPYC).", "rev-vdW-DF2 single point on a slab in our DFT code, with a search for lower electronic states, 4 runs (88 to 92 atoms): 33 to 490 s each on 16 vCPUs (AMD EPYC).", "a search for a fragment's poses with the learned potential PET-MAD (68 atoms): 86 s on 16 vCPUs (AMD EPYC).", "a search for a step's saddles with the learned potential PET-MAD, 2 runs (68 to 92 atoms): 395 to 1,374 s each on 16 vCPUs (AMD EPYC).", "a search for a fragment's poses among spectators with the learned potential PET-MAD (92 atoms): 291 s on 16 vCPUs (AMD EPYC).", "rev-vdW-DF2 search for a saddle and its ends in our DFT code, with the learned potential PET-MAD choosing the steps (92 atoms): 1,066 s on 16 vCPUs (AMD EPYC).", "r²SCAN+rVV10 single point on a slab in our DFT code, with a search for lower electronic states, 2 runs (88 to 92 atoms): 136 to 179 s each on 16 vCPUs (AMD EPYC, Intel Xeon).", "optB88-vdW single point on a slab in our DFT code, with a search for lower electronic states, 2 runs (88 to 92 atoms): 46 to 106 s each on 16 vCPUs (AMD EPYC, Intel Xeon).", "RPBE single point on a slab in our DFT code, with a search for lower electronic states, 2 runs (88 to 92 atoms): 57 to 78 s each on 16 vCPUs (AMD EPYC, Intel Xeon).", "rev-vdW-DF2 force constants of an adsorbate by finite differences in our DFT code (92 atoms): 272 s on 16 vCPUs (AMD EPYC)."]}